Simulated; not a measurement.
{"guest": "F", "face": "C49-TiSi₂(021)", "about": "F on the face and between the atoms under it. That bears on whether it gathers at the face of a growing film of TiSi2, or is buried in it. The face was cut from the crystal with a = 3.54, b = 13.59, c = 3.57 Å, with Si outermost. By rev-vdW-DF2's static energies this ending would take up more Si even at the film's Si-poor limit, so the real face would probably be partly covered.", "coverage": "4 F atoms in the cell, or 4.9 on each nm². One goes under the face while the others stay on their sites.", "method": "Plane-wave PAW DFT in VASP 6.6.1, with its usual datasets at 450 eV. rev-vdW-DF2 made the structures, from the proposals of the learned potential PET-MAD. RPBE, BEEF-vdW and r²SCAN+rVV10 are single points on those, with all lengths scaled to each one's own lattice. The face is an ideal one, in a small cell with no other defect, and energies are electronic unless they say otherwise. The slab is Ti24Si48, 11.8 Å thick with its lowest 24 atoms held, in a cell of 0.81 nm² by 25.3 Å. Its k-mesh is 2×2 shifted for structures and 4×4 shifted for energies, which are extrapolated from a Gaussian smearing of 0.2 eV, and have a dipole correction. The slab's runs have no spin, and each state was tested for a magnet from one start in rev-vdW-DF2. Against rev-vdW-DF2's, lengths are +0.8% in RPBE, -0.1% in BEEF-vdW, -0.4% in r²SCAN+rVV10. A depth is measured from the surface that a ball of radius 4 Å traces as it rolls over the film's nuclei. An atom is on the face where that is negative, shallow down to 2.37 Å, and deep from there to 4.73 Å.", "search": "PET-MAD relaxed 64 layers on the lone atom's sites, and DFT 2 of them. The layer is the lowest whose atoms all stay apart and on the face. The atom that goes under is PET-MAD's most weakly bound, among those whose removal moves no other by over 0.9 Å, if there are any. PET-MAD relaxed 300 starts of that atom, on the face and under it, and found 27 minima that leave the other atoms on their sites. DFT relaxed the lowest few of each zone, and also started in up to three shallow holes where PET-MAD has no minimum. A zone's state is the lowest that ended there. Any structure in which whole planes of the film had slid was set aside, even if lower, since these values are for the unfaulted film. PET-MAD then tried 61 bands between near minima, and 48 pushes of the atom. A top is the highest saddle that DFT converged on the lowest route that was found between two states, and was followed down on both sides. A route may begin at any site on the face whose depth is less than −0.8 Å, since moves along the face are taken to be easier. A lower state or route may exist, and a hop this near the face needn't have the bulk's barrier. Last, as a test, each buried state with a film atom over 0.6 Å off its clean site was shaken at random, by about 0.08 Å an atom, and relaxed again. One such shake can miss an unstable state.", "known_errors": ["Our check against measurements, mostly quoted ones, had only lone atoms in pure metals, with no halogen and only two on a lattice site. It added the interstitials' zero-point energies. For the deepest H's energy against the enthalpy of solution in the bulk, in 14 cases (H), rev-vdW-DF2 was off by a mean 0.11 eV (24% of their mean size), and by 21% in the changes between them, which met our mark. The first figure is 42% in RPBE, 52% in BEEF-vdW and 23% in r²SCAN+rVV10. For the face's state against the deepest, beside the enthalpy of segregation, in 15 cases (C, S, Si and H), rev-vdW-DF2 was off by a mean 0.29 eV (23% of their mean size), and by 56% in the changes between them, which missed our mark. The first figure is 25% in RPBE, 25% in BEEF-vdW and 30% in r²SCAN+rVV10. Those on a lattice site were off by 0.70 eV (50%) and 0.75 eV (79%), against measurements that we had marked beforehand as weak.", "For the barriers against measured ones, most of which are of diffusion in the bulk and were set beside the inner hop's, in 15 cases (C, H, N and O), rev-vdW-DF2 was off by a mean 0.24 eV (18% of their mean size), and by 34% in the changes between them, which missed our mark. The first figure is 17% in RPBE, 19% in BEEF-vdW and 19% in r²SCAN+rVV10.", "In random samples, the differences between a case's states and tops moved by a mean 0.01 eV (1% of their mean size) and at most 0.10 eV, in 174 cases, with two more k-points each way in rev-vdW-DF2. Lone atoms' formation energies then moved by a mean 0.01 eV (1% of their mean size) and at most 0.14 eV, in 171 cases. The Bader charges' grid wasn't tested.", "Our DFT code, a second code with its own datasets, differed on the energies between states and tops by a mean 0.02 eV (1% of their mean size) and at most 0.14 eV, in 122 cases, and in r²SCAN+rVV10 by a mean 0.02 eV (1% of their mean size) and at most 0.15 eV, in 122 cases. It didn't repeat the formation energies.", "On lattice sites, a larger slab moved those differences in rev-vdW-DF2 by a mean 0.11 eV (13% of their mean size) and at most 0.53 eV, in 18 cases, and the formation energies by a mean 0.09 eV (5% of their mean size) and at most 0.59 eV, in 20 cases.", "Between the atoms, a larger slab moved those differences in rev-vdW-DF2 by a mean 0.08 eV (4% of their mean size) and at most 0.37 eV, in 9 cases, and the formation energies by a mean 0.05 eV (4% of their mean size) and at most 0.20 eV, in 9 cases.", "With three times the starts, on the same potential, 1 of 119 states and 1 of 15 tops were new or over 0.05 eV lower."], "states": {"on the face": {"mean_formation_energy_eV": {"from": "HF less ½ H2, in the gas", "rev-vdW-DF2": -1.29, "RPBE": -1.04, "BEEF-vdW": -1.26, "r²SCAN+rVV10": -1.41, "range": "0.37 eV, 30% of their mean size", "signs": "agree"}, "in_rev-vdW-DF2": {"depth_Å": -1.64, "height_over_the_clean_face's_outermost_atoms_Å": 1.72, "nearest_neighbours_Å": {"Si": [1.64]}, "nearest_other_guest_Å": 4.16, "bader_charge_e": -0.86, "largest_move_of_a_film_atom_Å": 0.35, "strain_energy_of_the_film_without_its_guests_on_the_structures_mesh_eV": 0.74, "wavenumbers_cm-1": "88 99 588", "it_and_its_neighbours_Å": "F 0.00 0.00 1.72; Si -0.39 0.27 0.14; F -2.00 3.53 0.75; F -4.01 0.63 0.75; F 3.33 -2.30 0.73"}}, "shallow": {"energy_over_that_on_the_face_eV": {"rev-vdW-DF2": 3.78, "RPBE": 4.07, "BEEF-vdW": 4.06, "r²SCAN+rVV10": 3.95, "range": "0.29 eV, 7% of their mean size", "signs": "agree"}, "in_rev-vdW-DF2": {"depth_Å": 1.82, "height_over_the_clean_face's_outermost_atoms_Å": -2.59, "nearest_neighbours_Å": {"Si": [1.74], "Ti": [2.09]}, "nearest_other_guest_Å": 3.74, "bader_charge_e": -0.98, "largest_move_of_a_film_atom_Å": 0.54, "strain_energy_of_the_film_without_its_guests_on_the_structures_mesh_eV": 2.46, "wavenumbers_cm-1": "203 236 470", "it_and_its_neighbours_Å": "F 0.00 0.00 -2.59; Si -0.86 0.60 -3.98; Ti 0.13 -0.09 -0.51; F -3.23 -2.09 0.80; F 0.81 3.76 0.80; F -1.21 0.84 0.85"}}, "deep": {"energy_over_that_on_the_face_eV": {"rev-vdW-DF2": 3.98, "RPBE": 4.23, "BEEF-vdW": 4.27, "r²SCAN+rVV10": 4.19, "range": "0.29 eV, 7% of their mean size", "signs": "agree"}, "in_rev-vdW-DF2": {"depth_Å": 2.9, "height_over_the_clean_face's_outermost_atoms_Å": -3.82, "nearest_neighbours_Å": {"Si": [1.76], "Ti": [2.15, 2.15]}, "nearest_other_guest_Å": 4.74, "bader_charge_e": -0.97, "largest_move_of_a_film_atom_Å": 0.78, "strain_energy_of_the_film_without_its_guests_on_the_structures_mesh_eV": 2.72, "wavenumbers_cm-1": "222 355 441", "it_and_its_neighbours_Å": "F 0.00 0.00 -3.82; Si 1.28 -0.90 -3.02; Ti 0.36 2.03 -4.41; Ti -1.78 -1.06 -4.41; F -1.88 -3.15 0.87; F 2.28 2.87 0.87; F 0.08 -0.06 0.92"}}}, "doubts": ["Some of these results are doubtful; see the notes after them."], "notes_on_the_results": {"doubts": ["The shallow state isn't the lowest that was found. A structure with one of the film's atoms moved by over 1.5 Å lies 1.21 eV lower, in rev-vdW-DF2 on the structures' mesh, and such structures weren't sought for themselves.", "The top before the shallow state is mainly a motion of other atoms than the one that goes in, so its prefactors are rough.", "The top before the deep state may be too high, as another route couldn't be settled in DFT. The search hadn't ended after 170 DFT calculations."]}, "run_times": ["rev-vdW-DF2 single points on a crystal at several volumes in VASP (6 atoms): 1,139 s on 16 vCPUs (AMD EPYC).", "RPBE single points on a crystal at several volumes in VASP (6 atoms): 303 s on 16 vCPUs (Intel Xeon).", "BEEF-vdW single points on a crystal at several volumes in VASP (6 atoms): 1,017 s on 16 vCPUs (AMD EPYC).", "r²SCAN+rVV10 single points on a crystal at several volumes in VASP (6 atoms): 1,072 s on 16 vCPUs (AMD EPYC).", "a search with the learned potential PET-MAD, 9 runs (72 to 76 atoms): 16 to 3,669 s each on 16 vCPUs (AMD EPYC, Intel Xeon).", "rev-vdW-DF2 relaxation of a slab in VASP, with the learned potential PET-MAD choosing the steps, 22 runs (72 to 76 atoms): 470 to 4,713 s each on 16 vCPUs (AMD EPYC, Intel Xeon).", "rev-vdW-DF2 single point on a slab in VASP, with Bader's charges by critic2, 9 runs (72 to 76 atoms): 879 to 4,592 s each on 16 vCPUs (AMD EPYC, Intel Xeon).", "RPBE, BEEF-vdW and r²SCAN+rVV10 single points on a slab in VASP, 5 runs (72 to 76 atoms): 4,078 to 6,880 s each on 16 vCPUs (AMD EPYC, Intel Xeon).", "rev-vdW-DF2 test for spin in VASP (72 atoms): 1,034 s on 16 vCPUs (Intel Xeon).", "rev-vdW-DF2 test for spin, force constants of a guest, and single point without it in VASP, 5 runs (76 atoms): 1,413 to 2,796 s each on 16 vCPUs (AMD EPYC, Intel Xeon).", "RPBE, BEEF-vdW and r²SCAN+rVV10 single points on a slab in VASP (76 atoms): 2,690 s on 32 vCPUs (AMD EPYC).", "rev-vdW-DF2 search for a saddle in VASP, with the learned potential PET-MAD choosing the steps, 6 runs (76 atoms): 1,009 to 2,696 s each on 16 vCPUs (AMD EPYC, Intel Xeon).", "rev-vdW-DF2 band between two minima in VASP, with the learned potential PET-MAD choosing the steps, 5 runs (76 atoms): 7,656 to 19,060 s each on 32 vCPUs (AMD EPYC, Intel Xeon).", "rev-vdW-DF2 relaxations from a saddle's two sides in VASP, with the learned potential PET-MAD choosing the steps (76 atoms): 2,186 s on 16 vCPUs (AMD EPYC).", "rev-vdW-DF2 relaxation of a molecule, and its single points in four functionals, in VASP, 2 runs (2 atoms): 132 to 278 s each on 16 vCPUs (AMD EPYC, Intel Xeon)."]}